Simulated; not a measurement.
{"film": "amorphous In–Zn oxide (In:Zn = 1:3)", "defect": "one added H", "series": "Added H atoms in amorphous In–Zn oxide (In:Zn = 1:3), from site to site", "method": "Plane-wave PAW DFT in our DFT code, at the one k-point (¼, ¼, ¼) and at the film's own fixed lattice. r²SCAN found the structures, with the middle of a smooth cutoff at 330 eV in the searches and then at 540 eV. HSE06, DD-PBE0 and HISS are single points at those structures, at 510 eV. DD-PBE0 has 1/ε∞ = 0.252 of exact exchange, by the film's calculated ε∞, and HISS is a double range-separated hybrid. An even number of electrons was relaxed without spin, and then tested for a lower magnetic state in r²SCAN, but in the hybrids only at saddles with a narrow gap. \"HSE06, relaxed\" is no single point, but has each structure converged again in HSE06. At each charge DFT relaxed starting structures about the site, and for a full shell that stayed there a learned potential proposed more. The lowest form at the site was taken, which needn't be the lowest in the cell. Where hops were searched, it then settled, step by step, into any lower minimum that it reaches with its electrons kept, either over less than 0.2 eV or, if that minimum is no hop away, by a way no higher than its lowest hop. Values are for the settled form unless they say otherwise. H was searched throughout one sphere, of radius 3.5 Å about an O, so its forms lie at different places. At +1 it's a hydroxyl. At −1 it was searched as H⁻ on metal, and separately as a hydroxyl beside two electrons that metals trap within 4.2 Å of the H, and a level takes the lower of those in each method unless it says otherwise. That second search mostly began by drawing two metals together as the O between them made way. It had no learned potential, hops or settling, so how fast its form arises is unknown, and charge 0 wasn't started from it. A hop moves an O or H by over 1.5 Å to another site, or changes what an H is bonded to. It keeps any trapped electrons at every minimum and saddle on its way, and in r²SCAN has a barrier back of at least 0.15 eV. Its barrier is r²SCAN's highest saddle over the start, with no zero-point energy or correction for images. Where it has several, those within 0.1 eV of that one were tested too, and some lower ones, as where its prefactor is large. Its rate adds the waiting time over any of them that lengthens the wait by a quarter or more in some method. An untested one may still be the slowest. A rate is along that one way, and counts no time in any minimum but the start. A hop's end may fall further. A single hop may be undone, so these aren't the activation energies of diffusion. Climbing-image nudged elastic bands (NEBs) ran towards the likeliest neighbouring minima. A saddle was sought at each hump, and any that converged was relaxed down both sides, until saddles, or NEBs with no hump, joined the two ends, or a few rounds had run. The lowest hops found are given, with each sort of end in turn. Rates are from harmonic transition-state theory with quantum modes and no thermal expansion, times Skodje and Truhlar's tunnelling factor for a parabolic barrier. A prefactor is one saddle's rate divided by exp(−barrier/kT), so it includes the zero-point energy, which the barrier leaves out. Every method's rate has r²SCAN's prefactor, in which any other mode within 15 cm⁻¹ of zero counts as 15. The modes are the whole cell's, at the lower cutoff. Structures and charges are r²SCAN's. In, Ga and Zn count as bonded to O within 2.65, 2.35 and 2.5 Å, and to H within 2.45, 2.2 and 2.25. A bond to O is broken or made if it passes that by 0.15 Å on both sides. Coordinates are in Å from the O, the vacant site, the H or the middle of two H.", "film's_making": "The film is modelled by 7 cubic, periodic and stoichiometric cells of 153 atoms, with no surface and no hydrogen of their own. A learned potential cooled each from a melt, at 30 K/ps from 1,900 to 700 K, at no pressure. Most compositions were cooled more slowly, but those like this one then tend to crystallise. 3 more of this film's cells were dropped for beginning to crystallise. r²SCAN relaxed the cells to zero pressure, though a cube keeps a shear stress of about 1 GPa, and aged them: it put a vacancy (neutral, and +2) or a proton at each O, or a hydride beside each metal atom, relaxed, undid that and relaxed again, and kept any form that was over 0.04 eV lower with no O–O or metal–metal bond. A wider search can still find lower ones. A sputtered or ALD film isn't made so, and its structure may differ.", "known_errors": "At 34 sites r²SCAN's search was repeated with twice the effort and another seed. Of their 50 lowest barriers, 37 stayed within 0.05 eV. The rest moved by a median of 24%, and three several-fold, mostly as the defect began in another form. At the full cutoff and with opposite finite differences, 12 hops' r²SCAN prefactors moved by 0.08 of a decade (root mean square; 20%), but the harmonic approximation itself wasn't tested. Converged again in cells eight times as large, in r²SCAN at the lower cutoff, 61 barriers moved by 0.10 eV (root mean square; 12% of their mean), and most where the defect rearranges the film widely. Nine more had saddles whose filled level lay over r²SCAN's conduction edge or within 0.3 eV of it, and at least four of those ionised. Even with their electrons kept at the defect, the nine fell by 25% on average (17% in HSE06 at those structures), and two by over 75%. At the same structures, 31 r²SCAN barriers differed in VASP by 0.05 eV (root mean square; 6%). Against the RPA at the same structures, 36 barriers of defects with H were on average 12% lower in r²SCAN, and 7 to 8% in HSE06 and DD-PBE0, while HISS's scattered by 12%. For 24 of bare vacancies, the root mean square difference was 5% in HSE06 and DD-PBE0, 10% in r²SCAN and 14% in HISS. ", "lab_check": "We found no measurement of single hops in a film, or of H⁻'s, so only H⁺'s long-range diffusion was tested. For H⁺ in crystalline In₂O₃, HSE06's diffusivity at 450 °C was 6 times the measured one, within our bar of 30 times, but its activation energy was 44% (0.21 eV) too high, which misses our bar of 25%. In amorphous InGaZnO₄, HSE06's diffusivity (a geometric mean of eight cells) was off from four measured ones by a factor of 12 (from the logarithms' root mean square), within the bar of 30, being about 12 times too low at 100 °C and 19 times too high at 400. Its activation energy was 54% (0.44 eV) over the slope through those four, which misses the bar of 25%, and the other methods' were 46 to 68% over. The search was widened after the first comparison, in which HSE06 had a factor of 14 and 61%. The four are from one study, by way of a later paper's figure, of films rich in H whose ratio we took to be 1:1:1, and don't lie on one line: deuterium's slope up to 200 °C is 0.89 eV, and H's from 300 °C is 1.29. In crystalline ZnO, where we set no bar as measured slopes disagree, HSE06's diffusivity at 300 °C was about 85 times two measured ones, which traps may lower. Models of films' anneals and transistors' drift that were built on like calculations have missed their tests against measurements.", "cell": {"atoms": "In18 Zn54 O81", "side_Å": 12.35, "film's_density_g/cm³": 6.03}, "site": "cell 1, site 91, an O that was chosen at random, apart from its cell's others", "charges": [{"charge": "+1", "start": {"hydrogen_is": "a hydroxyl", "hydrogen": [{"nearest_O_Å": 0.987, "next_O_Å": 1.82, "between_those_O_Å": 2.78, "nearest_O's_metals": "Zn at 1.98 Å (4 O), In at 2.28 Å (5 O)", "Bader_charge_e": 0.6}]}, "search": "17 relaxations at neighbouring places, 36 NEBs and 36 saddles", "hops": [{"hop": "the proton moves to another O", "saddles_on_the_way": 2, "H_moves_Å": [2.47], "film's_change": {"furthest_move": "O by 1.28 Å", "move_over_0.5_Å": "2 O", "bonds_broken": "2 Zn–O", "bonds_made": "1 Zn–O"}, "saddle": {"its_unstable_mode_moves_most": "O", "hydrogen": [{"nearest_O_Å": 1.139, "next_O_Å": 1.27, "between_those_O_Å": 2.41, "nearest_O's_metals": "Zn at 1.93 Å (4 O), Zn at 2.02 Å (4 O), In at 2.14 Å (5 O)", "Bader_charge_e": 0.61}], "moving_O's_metals": "Zn at 1.90 Å (4 O), Zn at 1.94 Å (4 O), In at 2.08 Å (5 O)", "atoms_within_3.5_Å_of_the_moving_O_xyz": "O 0.00 0.00 0.00; Zn -1.70 0.85 -0.01; Zn 1.50 0.23 1.21; In 0.79 0.03 -1.93; O -0.04 2.00 -1.92; Zn 1.15 2.50 -0.37; H -1.14 1.70 -1.97; O 0.87 -2.21 -1.72; O 2.38 -1.54 1.25; O 2.75 1.44 0.19; O 0.83 0.19 3.02; O -2.36 1.36 -1.86; Zn -0.39 -3.25 -0.47; O -3.24 -0.04 0.77; Zn 2.48 -2.17 -0.64; Zn -2.53 -1.71 1.46; O 0.61 3.03 1.44", "imaginary_wavenumber_cm⁻¹": 283}, "end": {"hydrogen_is": "a hydroxyl", "hydrogen": [{"nearest_O_Å": 0.981, "next_O_Å": 1.81, "between_those_O_Å": 2.78, "nearest_O's_metals": "Zn at 1.93 Å (4 O), In at 2.21 Å (5 O), Zn at 2.37 Å (5 O)", "Bader_charge_e": 0.58}]}, "end_over_the_start_eV": {"r²SCAN": 0.26, "HSE06": 0.25, "DD-PBE0": 0.25, "HISS": 0.17, "HSE06, relaxed": 0.25}, "barrier_eV": {"r²SCAN": 0.56, "HSE06": 0.52, "DD-PBE0": 0.53, "HISS": 0.5, "HSE06, relaxed": 0.52}, "barrier's_range_across_methods": {"eV": 0.06, "percent_of_their_mean": 12}, "zero-point_change_eV": -0.07, "rates": {"100 °C": {"prefactor_THz": 49.0, "log10_of_the_rate_per_second": {"r²SCAN": 6.2, "HSE06": 6.7, "DD-PBE0": 6.6, "HISS": 7.0, "HSE06, relaxed": 6.6}, "range_in_decades": 0.8, "H's_rate_over_D's": 2.5}, "250 °C": {"prefactor_THz": 25.0, "log10_of_the_rate_per_second": {"r²SCAN": 8.0, "HSE06": 8.4, "DD-PBE0": 8.3, "HISS": 8.6, "HSE06, relaxed": 8.3}, "range_in_decades": 0.6, "H's_rate_over_D's": 1.9}, "400 °C": {"prefactor_THz": 17.0, "log10_of_the_rate_per_second": {"r²SCAN": 9.1, "HSE06": 9.3, "DD-PBE0": 9.3, "HISS": 9.5, "HSE06, relaxed": 9.3}, "range_in_decades": 0.5, "H's_rate_over_D's": 1.7}}}, {"hop": "the proton moves to another O", "saddles_on_the_way": 1, "H_moves_Å": [2.69], "film's_change": {"furthest_move": "Zn by 1.01 Å", "move_over_0.5_Å": "1 Zn", "bonds_broken": "1 In–O and 1 Zn–O", "bonds_made": "1 Zn–O"}, "saddle": {"its_unstable_mode_moves_most": "H", "hydrogen": [{"nearest_O_Å": 1.206, "next_O_Å": 1.28, "between_those_O_Å": 2.47, "nearest_O's_metals": "Zn at 1.92 Å (3 O), Zn at 1.99 Å (4 O), Zn at 2.39 Å (4 O)", "Bader_charge_e": 0.61}], "atoms_within_3.5_Å_of_the_moving_H_xyz": "H 0.00 0.00 0.00; O -0.47 1.10 0.16; O 0.62 -1.11 0.06; Zn 1.30 1.49 0.79; Zn -2.30 0.54 0.69; In -0.77 -2.42 1.18; O -2.47 -1.45 0.35; Zn 2.24 -1.19 1.45; O 1.69 0.52 2.37; Zn 1.29 -2.46 -1.11; O -1.05 -0.88 -2.69; Zn -2.53 -1.12 -1.58; In -0.12 0.87 -3.08; O 0.85 -2.17 2.59", "imaginary_wavenumber_cm⁻¹": 1023}, "end": {"hydrogen_is": "a hydroxyl", "hydrogen": [{"nearest_O_Å": 0.974, "next_O_Å": 2.02, "between_those_O_Å": 2.88, "nearest_O's_metals": "Zn at 2.04 Å (4 O), Zn at 2.05 Å (4 O), Zn at 2.08 Å (4 O)", "Bader_charge_e": 0.58}]}, "end_over_the_start_eV": {"r²SCAN": 0.05, "HSE06": 0.0, "DD-PBE0": 0.0, "HISS": -0.04, "HSE06, relaxed": 0.0}, "barrier_eV": {"r²SCAN": 0.74, "HSE06": 0.77, "DD-PBE0": 0.78, "HISS": 0.85, "HSE06, relaxed": 0.77}, "barrier's_range_across_methods": {"eV": 0.11, "percent_of_their_mean": 14}, "zero-point_change_eV": -0.16, "rates": {"100 °C": {"prefactor_THz": 18000.0, "log10_of_the_rate_per_second": {"r²SCAN": 6.2, "HSE06": 5.8, "DD-PBE0": 5.7, "HISS": 4.7, "HSE06, relaxed": 5.8}, "range_in_decades": 1.5, "H's_rate_over_D's": 5.5}, "250 °C": {"prefactor_THz": 4000.0, "log10_of_the_rate_per_second": {"r²SCAN": 8.5, "HSE06": 8.2, "DD-PBE0": 8.1, "HISS": 7.4, "HSE06, relaxed": 8.2}, "range_in_decades": 1.1, "H's_rate_over_D's": 3.2}, "400 °C": {"prefactor_THz": 2000.0, "log10_of_the_rate_per_second": {"r²SCAN": 9.7, "HSE06": 9.5, "DD-PBE0": 9.4, "HISS": 8.9, "HSE06, relaxed": 9.5}, "range_in_decades": 0.8, "H's_rate_over_D's": 2.5}}, "notes": ["Its prefactor is unusually large, as the modes are much softer at the saddle. The harmonic rate may be too high."]}, {"hop": "the proton moves to another O", "saddles_on_the_way": 2, "at_the_highest": "H turns on its O", "H_moves_Å": [3.23], "film's_change": {"furthest_move": "O by 1.29 Å", "move_over_0.5_Å": "4 O and 3 Zn", "bonds_broken": "1 In–O and 4 Zn–O", "bonds_made": "5 Zn–O"}, "saddle": {"its_unstable_mode_moves_most": "H", "hydrogen": [{"nearest_O_Å": 0.973, "next_O_Å": 2.31, "between_those_O_Å": 2.94, "nearest_O's_metals": "Zn at 2.04 Å (4 O), Zn at 2.19 Å (4 O), In at 2.21 Å (5 O)", "Bader_charge_e": 0.54}], "atoms_within_3.5_Å_of_the_moving_H_xyz": "H 0.00 0.00 0.00; O -0.34 -0.86 -0.29; Zn -0.78 1.86 0.13; O -0.81 1.08 1.87; Zn -0.58 -0.38 -2.26; In 1.43 -1.85 0.59; O 1.12 2.11 -0.37; O -1.50 1.29 -1.64; Zn -2.50 -0.95 0.06; O 2.82 -0.54 -0.50; Zn -0.24 -0.59 2.93; O 0.05 -2.32 2.16; Zn 2.89 1.52 -0.05; O 0.99 -0.28 -3.28", "imaginary_wavenumber_cm⁻¹": 168}, "end": {"hydrogen_is": "a hydroxyl", "hydrogen": [{"nearest_O_Å": 0.981, "next_O_Å": 1.77, "between_those_O_Å": 2.72, "nearest_O's_metals": "Zn at 1.99 Å (4 O), In at 2.11 Å (5 O), Zn at 2.27 Å (5 O)", "Bader_charge_e": 0.59}]}, "end_over_the_start_eV": {"r²SCAN": 0.61, "HSE06": 0.58, "DD-PBE0": 0.59, "HISS": 0.61, "HSE06, relaxed": 0.58}, "barrier_eV": {"r²SCAN": 1.18, "HSE06": 1.22, "DD-PBE0": 1.22, "HISS": 1.31, "HSE06, relaxed": 1.22}, "barrier's_range_across_methods": {"eV": 0.13, "percent_of_their_mean": 11}, "zero-point_change_eV": -0.04, "rates": {"100 °C": {"prefactor_THz": 48.0, "log10_of_the_rate_per_second": {"r²SCAN": -2.2, "HSE06": -2.8, "DD-PBE0": -2.8, "HISS": -4.0, "HSE06, relaxed": -2.7}, "range_in_decades": 1.8, "H's_rate_over_D's": 1.1}, "250 °C": {"prefactor_THz": 45.0, "log10_of_the_rate_per_second": {"r²SCAN": 2.3, "HSE06": 1.9, "DD-PBE0": 1.9, "HISS": 1.0, "HSE06, relaxed": 1.9}, "range_in_decades": 1.3, "H's_rate_over_D's": 1.1}, "400 °C": {"prefactor_THz": 45.0, "log10_of_the_rate_per_second": {"r²SCAN": 4.8, "HSE06": 4.5, "DD-PBE0": 4.5, "HISS": 3.8, "HSE06, relaxed": 4.6}, "range_in_decades": 1.0, "H's_rate_over_D's": 1.1}}}]}, {"charge": "−1", "start": {"hydrogen_is": "H on metal", "hydrogen": [{"nearest_O_Å": 2.444, "its_metals": "Zn at 1.67 Å (3 O), Zn at 1.71 Å (4 O)", "Bader_charge_e": -0.41}]}, "search": "41 relaxations at neighbouring places, 24 NEBs and 23 saddles", "ionising": "It can give electrons to the conduction band, as it becomes a hydroxyl. In r²SCAN the lowest such way found has its top 0.96 eV over the start. That is only an upper bound, and has no rate, since the band lies well over its true edge at this k-point.", "hops": [{"hop": "H moves among the metals", "saddles_on_the_way": 2, "at_the_highest": "a rearrangement on the way", "H_moves_Å": [1.77], "film's_change": {"furthest_move": "O by 1.09 Å", "move_over_0.5_Å": "4 O and 3 Zn", "bonds_broken": "1 In–O and 4 Zn–O", "bonds_made": "1 In–O and 2 Zn–O"}, "saddle": {"its_unstable_mode_moves_most": "O", "hydrogen": [{"nearest_O_Å": 2.392, "its_metals": "Zn at 1.68 Å (4 O), Zn at 1.85 Å (4 O), Zn at 2.09 Å (4 O)", "Bader_charge_e": -0.46}], "moving_O's_metals": "Zn at 1.85 Å (4 O), Zn at 1.86 Å (4 O), Zn at 1.96 Å (4 O), Zn at 2.37 Å (4 O)", "atoms_within_3.5_Å_of_the_moving_O_xyz": "O 0.00 0.00 0.00; Zn 0.52 1.47 0.99; Zn 1.25 -1.22 -0.64; Zn -1.91 -0.28 -0.34; Zn -0.50 -1.16 2.00; H 0.74 -0.08 2.38; O -1.46 0.02 -2.23; O -1.95 -1.79 0.89; In -0.05 1.71 -2.27; O -0.13 2.89 -0.53; O 0.76 -3.15 -0.23; O 2.06 1.39 -2.16; O 2.37 2.02 1.13; O 3.17 -0.87 -0.44; O 1.48 -1.51 -2.60; Zn 3.14 1.13 -0.50; O -0.34 2.20 2.55; O -3.21 0.88 0.63", "imaginary_wavenumber_cm⁻¹": 123}, "end": {"hydrogen_is": "H on metal", "hydrogen": [{"nearest_O_Å": 2.418, "its_metals": "Zn at 1.67 Å (3 O), Zn at 1.69 Å (3 O)", "Bader_charge_e": -0.45}]}, "end_over_the_start_eV": {"r²SCAN": 0.1, "HSE06": 0.02, "DD-PBE0": 0.01, "HISS": -0.14, "HSE06, relaxed": 0.02}, "barrier_eV": {"r²SCAN": 0.3, "HSE06": 0.25, "DD-PBE0": 0.25, "HISS": 0.22, "HSE06, relaxed": 0.26}, "barrier's_range_across_methods": {"eV": 0.08, "percent_of_their_mean": 31}, "zero-point_change_eV": 0.03, "rates": {"100 °C": {"prefactor_THz": 0.26, "log10_of_the_rate_per_second": {"r²SCAN": 7.4, "HSE06": 8.0, "DD-PBE0": 8.0, "HISS": 8.5, "HSE06, relaxed": 7.9}, "range_in_decades": 1.1, "H's_rate_over_D's": 1.0}, "250 °C": {"prefactor_THz": 0.29, "log10_of_the_rate_per_second": {"r²SCAN": 8.6, "HSE06": 9.0, "DD-PBE0": 9.0, "HISS": 9.4, "HSE06, relaxed": 9.0}, "range_in_decades": 0.8, "H's_rate_over_D's": 1.0}, "400 °C": {"prefactor_THz": 0.3, "log10_of_the_rate_per_second": {"r²SCAN": 9.3, "HSE06": 9.6, "DD-PBE0": 9.6, "HISS": 9.9, "HSE06, relaxed": 9.5}, "range_in_decades": 0.6, "H's_rate_over_D's": 1.0}}}, {"hop": "H moves among the metals", "saddles_on_the_way": 2, "H_moves_Å": [1.94], "film's_change": {"furthest_move": "O by 1.13 Å", "move_over_0.5_Å": "4 O and 2 Zn", "bonds_broken": "1 In–O and 2 Zn–O", "bonds_made": "2 Zn–O"}, "saddle": {"its_unstable_mode_moves_most": "H", "hydrogen": [{"nearest_O_Å": 2.443, "its_metals": "Zn at 1.71 Å (4 O)", "Bader_charge_e": -0.44}], "atoms_within_3.5_Å_of_the_moving_H_xyz": "H 0.00 0.00 0.00; Zn 1.67 -0.33 -0.12; Zn -1.12 -0.53 -1.99; O 0.84 -0.23 -2.28; O 1.52 -0.59 1.86; Zn -0.36 -0.83 2.40; Zn -0.30 -2.55 -0.13; O -2.45 0.42 -0.96; Zn 0.77 1.74 -1.94; Zn 0.43 2.21 1.53; O -1.62 -1.83 1.22; O -0.04 2.73 -0.37; Zn -1.85 2.13 -0.57; O 1.69 -2.34 -0.51; O -0.68 1.11 2.81; Zn -3.07 -0.66 0.59; O -1.69 -2.49 -1.64; O 3.35 0.50 -0.59", "imaginary_wavenumber_cm⁻¹": 259}, "end": {"hydrogen_is": "H on metal", "hydrogen": [{"nearest_O_Å": 2.4, "its_metals": "Zn at 1.71 Å (4 O), Zn at 1.83 Å (4 O)", "Bader_charge_e": -0.44}]}, "end_over_the_start_eV": {"r²SCAN": 0.22, "HSE06": 0.21, "DD-PBE0": 0.22, "HISS": 0.22}, "barrier_eV": {"r²SCAN": 0.48, "HSE06": 0.46, "DD-PBE0": 0.46, "HISS": 0.47, "HSE06, relaxed": 0.46}, "barrier's_range_across_methods": {"eV": 0.02, "percent_of_their_mean": 4}, "zero-point_change_eV": -0.02, "rates": {"100 °C": {"prefactor_THz": 0.83, "log10_of_the_rate_per_second": {"HSE06": 5.8, "DD-PBE0": 5.8, "HISS": 5.5, "HSE06, relaxed": 5.7}, "range_in_decades": 0.3, "H's_rate_over_D's": 1.7}, "250 °C": {"prefactor_THz": 0.66, "log10_of_the_rate_per_second": {"HSE06": 7.4, "DD-PBE0": 7.4, "HISS": 7.2, "HSE06, relaxed": 7.4}, "range_in_decades": 0.2, "H's_rate_over_D's": 1.5}, "400 °C": {"prefactor_THz": 0.59, "log10_of_the_rate_per_second": {"HSE06": 8.4, "DD-PBE0": 8.4, "HISS": 8.2, "HSE06, relaxed": 8.3}, "range_in_decades": 0.1, "H's_rate_over_D's": 1.4}}, "notes": ["At the saddle, in r²SCAN, the highest filled level lies over the conduction edge or within 0.3 eV of it, so in a larger cell the band may take its electrons.", "At the end, in r²SCAN, the highest filled level lies over the conduction edge or within 0.3 eV of it, so in a larger cell the band may take its electrons.", "At the end, relaxing in HSE06 led to another structure, with a move of 0.6 Å, so that has no value."]}, {"hop": "from H on metal to a hydroxyl", "saddles_on_the_way": 1, "H_moves_Å": [1.82], "film's_change": {"furthest_move": "O by 0.38 Å", "bonds_broken": "1 Zn–O"}, "saddle": {"its_unstable_mode_moves_most": "H", "hydrogen": [{"nearest_O_Å": 1.36, "next_O_Å": 2.81, "between_those_O_Å": 2.73, "nearest_O's_metals": "Zn at 1.90 Å (4 O), Zn at 1.95 Å (4 O), In at 2.14 Å (5 O)", "its_metals": "Zn at 1.77 Å (3 O), Zn at 1.80 Å (3 O)", "Bader_charge_e": -0.03}], "atoms_within_3.5_Å_of_the_moving_H_xyz": "H 0.00 0.00 0.00; O -1.23 -0.55 -0.14; Zn 1.09 0.92 1.04; Zn 1.17 -0.78 -1.12; Zn -2.07 1.20 -0.35; O -0.27 -0.76 -2.69; O 1.39 -0.59 2.40; Zn -2.18 -1.61 1.13; Zn 1.23 -2.38 1.37; O 1.15 -2.68 -0.80; O -1.14 2.19 -1.83; Zn 0.12 1.21 -2.92; In -2.20 -1.30 -1.91; O -2.45 1.64 1.49; O 3.00 1.24 0.64; O 0.72 2.73 1.88; O -0.75 -3.03 1.31", "imaginary_wavenumber_cm⁻¹": 1166}, "end": {"hydrogen_is": "a hydroxyl", "hydrogen": [{"nearest_O_Å": 0.994, "next_O_Å": 2.8, "between_those_O_Å": 2.82, "nearest_O's_metals": "Zn at 1.94 Å (4 O), Zn at 1.97 Å (4 O), In at 2.22 Å (5 O)", "Bader_charge_e": 0.47}], "trapped_electrons": {"of_the_highest_filled_level": "Zn with 3 O has 14% (and gains 0.44 e), Zn with 3 O has 13% (and gains 0.41 e)", "closest_of_those_metals": "Zn–Zn at 2.68 Å, against 3.13 in the perfect film"}}, "end_over_the_start_eV": {"r²SCAN": 0.56, "HSE06": 0.6, "DD-PBE0": 0.63, "HISS": 0.85, "HSE06, relaxed": 0.59}, "barrier_eV": {"r²SCAN": 0.93, "HSE06": 0.99, "DD-PBE0": 1.0, "HISS": 1.17, "HSE06, relaxed": 0.99}, "barrier's_range_across_methods": {"eV": 0.24, "percent_of_their_mean": 24}, "zero-point_change_eV": -0.08, "rates": {"100 °C": {"prefactor_THz": 400.0, "log10_of_the_rate_per_second": {"HSE06": 1.2, "DD-PBE0": 1.0, "HISS": -1.2, "HSE06, relaxed": 1.2}, "range_in_decades": 2.4, "H's_rate_over_D's": 3.5}, "250 °C": {"prefactor_THz": 150.0, "log10_of_the_rate_per_second": {"HSE06": 4.6, "DD-PBE0": 4.5, "HISS": 2.9, "HSE06, relaxed": 4.6}, "range_in_decades": 1.7, "H's_rate_over_D's": 2.2}, "400 °C": {"prefactor_THz": 100.0, "log10_of_the_rate_per_second": {"HSE06": 6.6, "DD-PBE0": 6.5, "HISS": 5.2, "HSE06, relaxed": 6.6}, "range_in_decades": 1.4, "H's_rate_over_D's": 1.8}}, "notes": ["At the saddle, in r²SCAN, the highest filled level lies over the conduction edge or within 0.3 eV of it, so in a larger cell the band may take its electrons.", "At the end, in r²SCAN, HSE06, HISS and relaxed HSE06, the highest filled level lies over the conduction edge or within 0.3 eV of it, so in a larger cell the band may take its electrons."]}]}], "note_on_the_runs": "A run of rough relaxations has up to four, with the time of all and the steps of the longest.", "run_times": ["rough r²SCAN relaxations of a search, in our DFT code, 17 runs (154 atoms): 68 to 438 s each on 8 vCPUs (AMD EPYC, Intel Xeon).", "rough r²SCAN bands, with their saddles and descents, in our DFT code, 60 runs (154 atoms): 82 to 2,360 s each on 8 vCPUs (AMD EPYC).", "r²SCAN saddle search and single point, in our DFT code, 7 runs (154 atoms): 165 to 445 s each on 8 vCPUs (AMD EPYC).", "single points in HSE06, DD-PBE0, HISS, with the search for lower states, in our DFT code, 10 runs (154 atoms): 33 to 87 s each on one H200.", "HSE06 saddle search and single point, in our DFT code, 5 runs (154 atoms): 21 to 25 s each on one H200.", "r²SCAN relaxation and single point, in our DFT code, 6 runs (154 atoms): 187 to 268 s each on 8 vCPUs (AMD EPYC, Intel Xeon).", "HSE06 relaxation and single point, in our DFT code, 5 runs (154 atoms): 19 to 30 s each on one H200.", "the whole cell's rough r²SCAN force constants, by finite differences, in our DFT code, 7 runs (154 atoms): 132 to 173 s each on one H200.", "single points in HSE06, DD-PBE0, HISS, with the search for lower states, in our DFT code, 2 runs (154 atoms): 35 s each on one H100.", "HSE06 saddle search and single point, in our DFT code (154 atoms): 25 s on one H100.", "HSE06 relaxation and single point, in our DFT code (154 atoms): 21 s on one H100.", "the whole cell's rough r²SCAN force constants, by finite differences, in our DFT code, 4 runs (154 atoms): 157 to 185 s each on one H100.", "single points in r²SCAN, HSE06, DD-PBE0, HISS, with the search for lower states, in our DFT code, 6 runs (154 atoms): 37 to 67 s each on one H100."]}